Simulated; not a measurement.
{"formula": "Sr7Hf(BO3)6", "space_group": "R-3", "property": "electronic permittivity and Born charges", "method": {"name": "HSE06 perturbation theory, with the ions held, on the structure from r²SCAN", "program": "dft", "known_error": "In our tests of HSE06 on 19 crystals without moments, the electronic permittivity was typically 2% from the measured one, and at worst 35% too low."}, "notes": ["The indices and the reflectance, at normal incidence, hold well below the gap and above the vibrations, and the polarisability is by Clausius and Mossotti's relation. A single permittivity is a mean over directions, and the single index and the reflectance follow from the mean electronic permittivity. The principal indices are listed lowest first, and the birefringence is their spread.", "Tensors have x along a and y in the plane of a and b, and a Born tensor is that of the atom at its site's listed position, with a row for each direction of the field. An element's sites are numbered in the structure's order.", "The structure's stability wasn't tested in HSE06.", "The values leave out spin–orbit coupling.", "The remaining notes are on the crystal's structure and ground state.", "The gap in r²SCAN is typically 20 to 30% too narrow, by our tests."], "structure": {"cell": {"a": 12.497, "c": 9.413}, "sites": [["Sr", "3a", 0, 0, 0], ["Sr", "18f", 0.0406, 0.4628, 0.316], ["Hf", "3b", 0, 0, 0.5], ["B", "18f", 0.0553, 0.1988, 0.2429], ["O", "18f", 0.0067, 0.7428, 0.7992], ["O", "18f", 0.0399, 0.1561, 0.3844], ["O", "18f", 0.0475, 0.8669, 0.1581]], "relaxed_in": "r²SCAN", "starting_structure": "a calculated one from the Materials Cloud three-dimensional crystals database, as copied in the data set Massive Atomic Diversity"}, "values": {"electronic_permittivity": 2.87, "refractive_index": 1.69, "principal_refractive_indices": [1.687, 1.687, 1.708], "birefringence": 0.021, "reflectance_below_the_gap": 0.066, "electronic_polarisability_Å3_per_formula_unit": 38.9, "electronic_permittivity_tensor": [[2.85, 0, 0], [0, 2.85, 0], [0, 0, 2.92]], "born_charges_e": [{"site": "Sr1", "mean": 2.47, "tensor": [[2.33, -0.08, 0], [0.08, 2.33, 0], [0, 0, 2.76]]}, {"site": "Sr2", "mean": 2.49, "tensor": [[2.49, 0.2, 0.08], [0.16, 2.55, 0.04], [0.13, -0.04, 2.42]]}, {"site": "Hf", "mean": 4.95, "tensor": [[4.97, 0.01, 0], [-0.01, 4.97, 0], [0, 0, 4.92]]}, {"site": "B", "mean": 2.07, "tensor": [[2.42, -0.74, -0.15], [-0.74, 1.23, -0.88], [-0.23, -0.64, 2.57]]}, {"site": "O1", "mean": -1.88, "tensor": [[-2.2, 0.42, -0.28], [0.53, -1.78, 0.29], [-0.32, 0.24, -1.67]]}, {"site": "O2", "mean": -2.07, "tensor": [[-1.52, 0.27, -0.21], [0.27, -2.06, 0.93], [-0.25, 1.02, -2.63]]}, {"site": "O3", "mean": -1.85, "tensor": [[-1.74, -0.15, -0.07], [-0.24, -1.82, -0.33], [-0.19, -0.32, -1.98]]}]}, "ground_state": {"method": "r²SCAN", "program": "dft", "energy_above_hull_meV_per_atom": 0, "magnetic_order": "none"}, "run_times": {"this_property": ["HSE06 single point (32 atoms, 2×2×2 k-mesh): 18 s on 16 vCPUs (AMD EPYC).", "HSE06 DFPT permittivity and Born charges with their ground state (32 atoms, 2×2×2 k-mesh): 7.2 min on 16 vCPUs (AMD EPYC).", "Together these used 2.0 vCPU-hours."]}}